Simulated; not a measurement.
{"formula": "SrCaI4", "space_group": "P2/m", "property": "relaxed structure and formation energy", "method": {"name": "r²SCAN+rVV10", "program": "our DFT code", "known_error": "On layered crystals in our tests, it missed measured formation enthalpies by 0.08 eV per atom and volumes by 1.9% on average. Its competing phases and elements may have used any of our builds. Put on one zero, their energies agreed within 0.13 meV per atom in nine of ten, but about one magnetic run in fifty ended in another state."}, "notes": ["A learned potential took the relaxation's first steps, and DFT finished it. No distortion of lower symmetry was looked for, except any that an order of spins or orbitals brings, so the crystal may be unstable against one.", "The values with spin–orbit coupling rest on a further run, with no atom moved. All the others leave it out. In our tests on six compounds, our DFT code and VASP differed by 0.01 eV per atom on average in the coupling's effect on the formation energy.", "The hull is built from a list of measured and predicted phases of these elements, in the same method. Most of those were relaxed by a learned potential and then loosely by DFT, which in a few left the potential's cell as it was.", "A label such as I1 counts that element's sites, in the structure's order.", "The formation energy is relative to fcc Sr (ferromagnetic in r²SCAN+rVV10, unlike the real metal; the moments lower that metal by about 8 meV per Sr atom), fcc Ca and solid I₂.", "The gap of a halide in r²SCAN+rVV10 is typically 25 to 35% too narrow, by our tests.", "With spin–orbit coupling a gap in r²SCAN+rVV10 is usually too narrow, so it needn't be nearer the real one than the gap without."], "caution": "Some of these results are doubtful; see the notes after them.", "values": {"formation_energy_eV_per_atom": -1.885, "energy_above_hull_meV_per_atom": 11, "cohesive_energy_eV_per_atom": 3.55, "band_gap_eV": 3.9, "gap_is_direct": false, "least_direct_gap_eV": 3.95, "density_g_per_cm3": 4.12, "volume_Å3_per_atom": 42.7, "magnetic_order": "none", "formation_energy_with_spin_orbit_eV_per_atom": -1.866, "band_gap_with_spin_orbit_eV": 3.64, "least_direct_gap_with_spin_orbit_eV": 3.69, "dimensions_of_bonding": 2, "is_polar": false, "nearest_neighbours_Å": {"Ca–I": 3.14, "Sr–I": 3.26}, "neighbours": {"Sr": "6 I (4 at 3.26 and 2 at 3.27 Å) [SrI₆ octahedron, angles 86 to 94°]", "Ca": "6 I (2 at 3.14 and 4 at 3.15 Å) [CaI₆ octahedron, angles 86 to 94°]", "I1": "2 Ca at 3.15 Å and 1 Sr at 3.27 Å", "I2": "1 Ca at 3.14 Å and 2 Sr at 3.26 Å"}, "lowest_mixture_of_other_formulas": [{"formula": "CaI2", "space_group": "P-3m1", "share_of_atoms": 0.5, "formation_energy_eV_per_atom": -1.849, "structure_is_from": "the Materials Project"}, {"formula": "SrI2", "space_group": "Pnma", "share_of_atoms": 0.5, "formation_energy_eV_per_atom": -1.944, "structure_is_from": "the Materials Project"}], "energy_above_that_mixture_meV_per_atom": 11}, "structure": {"cell": {"a": 6.973, "b": 4.594, "c": 7.998, "beta": 90.2}, "sites": [["Sr", "1a", 0, 0, 0], ["Ca", "1f", 0, 0.5, 0.5], ["I", "2m", 0.2524, 0, 0.345], ["I", "2n", 0.261, 0.5, 0.8212]], "relaxed_in": "r²SCAN+rVV10", "before_relaxation": {"source": "a calculated one from the Materials Project", "space_group": "P2/m", "cell": {"a": 7.281, "b": 4.662, "c": 8.109, "beta": 90.23}, "sites": [["Sr", "1a", 0, 0, 0], ["Ca", "1f", 0, 0.5, 0.5], ["I", "2m", 0.2391, 0, 0.3445], ["I", "2n", 0.2491, 0.5, 0.8216]]}}, "notes_on_the_results": {"notes": ["Through its 6 I, Sr shares edges with 2 Sr and 4 Ca. Through its 6 I, Ca shares edges with 4 Sr and 2 Ca.", "The strongest bonds, judged by their lengths, form layers, and the shortest contact between those is I–I at 4.24 Å.", "Learned potentials relaxed some other structures of this formula and put them higher, and DFT didn't calculate them, so one may still be lower.", "No moments survive from a start with parallel spins.", "The band gap is indirect, from Γ to the zone-boundary point k = (0, 0.5, 0.5). The least direct gap lies at Γ. Here k is in the reciprocal axes of the conventional cell."]}, "run_times": {"relaxation_and_ground_state": ["Our DFT code, r²SCAN+rVV10 single point, 2 runs (6 atoms): 7 s (24 k-points) and 13 s (48 k-points, spin-polarised) on 4 vCPUs (Intel Xeon 6975P-C).", "Our DFT code, r²SCAN+rVV10 relaxation, 2 runs (6 atoms): 9 s (48 k-points, 6 steps) and 11 s (144 k-points, 2 steps) on 4 vCPUs (AMD EPYC 9R45).", "Our DFT code, r²SCAN+rVV10 single point with band energies, 2 runs (6 atoms, 48 k-points): 12 s (bands at 20 k-points) and 42 s (bands at 100 k-points) on 4 vCPUs (Intel Xeon).", "Our DFT code, r²SCAN+rVV10+SOC single point with band energies, 2 runs (6 atoms, 24 k-points): 14 s (bands at 13 k-points) and 18 s (with a search for the band edges over many further k-points) on 4 vCPUs.", "Together these used 8.4 vCPU-minutes."]}}